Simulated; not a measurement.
{"formula": "NaTl3Tc2O8", "space_group": "C2/m", "property": "orbital make-up of the electronic states", "method": {"name": "r²SCAN, with Löwdin's projections of the states", "program": "our DFT code", "known_error": "In our tests on 61 crystals, our DFT code and VASP agreed within 0.05 eV on a centre and 1 point on a share nine times in ten, but another choice of orbitals often changes a share by 10 to 60% of itself, and typically moves a centre by 0.1 eV, or by 0.3 for an early metal's d and 0.7 for a metal's p."}, "notes": ["Our DFT code projects the states on free atoms' orbitals, made orthogonal by Löwdin's method, and our own script averages over energy, so counts and shares are approximate.", "A shell's centre is the mean energy of the middle 80% of its filled states, over all its element's atoms, and its marks are the means around their 10% and 90% points. Its count includes its share of the bonds, so a formally empty shell has one too.", "What a shell has below the lowest energy that is counted, as in the 2s bands of N, O and F, is left out, so its count can be short.", "Energies are from the Fermi level, and states are counted down to −12 eV, or −17 for Tl 6s. A shell may have gaps between its marks, so its centre is a mean and needn't be a level. Weight in a distant band can pull a mark far out, and the centre too.", "Densities of states are of both spins, and are converged to about 5%, except beside narrow peaks and in dips. Those at the Fermi level are averaged over about 0.1 eV, so beside a steep edge they take in its tail.", "The rest of the states lies in shells that aren't named, such as most elements' outer s, or in no orbital, as between the atoms. Most metals' empty p shells aren't projected on, so their neighbours' counts and shares take in part of that weight.", "These states are calculated without spin–orbit coupling, which would split Tl 6p.", "The remaining notes are on the crystal's structure and ground state.", "Without a U, r²SCAN can turn an insulating oxide or halide with moments into a metal.", "r²SCAN can give a metal moments that are too large, or that the real one lacks, and can choose the wrong order."], "caution": "Some of these results are doubtful; see the notes after them.", "values": {"filled_shells": {"Tl 6s": {"electrons_per_atom": 1.8, "centre_eV": -4.99, "lower_mark_eV": -7.8, "upper_mark_eV": -2.9}, "Tl 6p": {"electrons_per_atom": 0.5, "centre_eV": -5.3, "lower_mark_eV": -7.5, "upper_mark_eV": -2.4}, "Tc 4d": {"electrons_per_atom": 4.5, "centre_eV": -6.49, "lower_mark_eV": -7.6, "upper_mark_eV": -2.0}, "O 2p": {"electrons_per_atom": 4.8, "centre_eV": -4.83, "lower_mark_eV": -7.2, "upper_mark_eV": -3.2}}, "states_at_the_fermi_level_per_eV_per_atom": 0.13, "mean_states_per_eV_per_atom_in_ranges_from_the_fermi_level": {"−1.5 to 0 eV": 0.094, "−0.3 to 0 eV": 0.44, "0 to 0.3 eV": 0.077, "0 to 1.5 eV": 0.29}, "shares_at_the_fermi_level_percent": {"Tc 4d": 47, "O 2p": 45, "Tl 6p": 5, "Tl 6s": 1, "the rest": 2}, "states_at_the_fermi_level_per_eV_per_atom_of_its_element": {"Tl 6s": 0.005, "Tl 6p": 0.033, "Tc 4d": 0.44, "O 2p": 0.1}}, "structure": {"cell": {"a": 10.485, "b": 6.058, "c": 7.757, "beta": 90.27}, "sites": [["Na", "2a", 0, 0, 0], ["Tl", "2c", 0, 0, 0.5], ["Tl", "4i", 0.3238, 0, 0.1652], ["Tc", "4i", 0.331, 0, 0.7129], ["O", "4i", 0.1733, 0, 0.7949], ["O", "4i", 0.3454, 0, 0.4873], ["O", "8j", 0.1021, 0.2496, 0.2109]], "relaxed_in": "r²SCAN", "starting_structure": "a calculated one from the Alexandria database"}, "ground_state": {"method": "r²SCAN", "program": "our DFT code", "energy_above_hull_meV_per_atom": 16, "magnetic_order": "ferromagnetic", "kind_of_order_is_decided_in_this_method": false}, "notes_on_the_results": {"notes": ["Averaged over about 0.1 eV, the curve that gives the ranges' means has 0.285 at its own Fermi level, so the figures at the Fermi level depend much on how the states are smeared and sampled.", "Within 1.5 eV of the Fermi level the density of states, per eV and atom and averaged over about 0.1 eV, is highest (0.53) at −0.10 eV. It stays above half of that from −0.23 to +0.03 eV. Unaveraged, it is under 0.002, as in a gap or a very light band, from about −2.39 to −0.44 eV.", "The remaining notes are on the crystal's structure and ground state.", "The crystal's relaxation began in space group P-3m1 with 14 atoms in the primitive cell, and didn't keep that symmetry.", "The magnetic order is undecided, since the lowest states are too close to rank with confidence."]}, "run_times": {"this_property": ["Our DFT code, r²SCAN single point with density of states (28 atoms, 7×7×7 k-mesh, 13×13×13 k-mesh for the density of states, spin-polarised): 19 min on 16 vCPUs (Intel Xeon)."]}}